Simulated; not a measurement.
{"fragment": "CH3CH(CH2)NCHCNCCH2", "formula": "C7H9N2", "face": "δ-Ni₂Si(100)", "about": "Part of a network of reactions for the thermal atomic layer deposition of Ni2Si on itself. The slab was cut from the crystal at rev-vdW-DF2's lattice (a = 5.016, b = 3.715, c = 7.040 Å), and is 6.9 Å thick, with its lowest 44% of atoms held and Ni outermost. In rev-vdW-DF2 it had the lowest surface energy, by only 1 to 3%, of 57 endings of 9 low-index faces that aren't polar, each in its smallest cell, at chemical potentials midway between those of the film's equilibria with its two neighbouring solids. In rev-vdW-DF2's tests of this slab with Cl, CO and an adatom, a finer k-mesh than the energies' moved an energy of adsorption by up to 0.007 eV (0.5%), a wider cell (where the site was the same) by 0.009 eV (0.7%), and more held layers by 0.07 eV (5.0%), where the percentages are of those energies' mean size. The film is taken to be this form of the crystal, though it may grow in another, or be amorphous.", "method": "Plane-wave PAW DFT. rev-vdW-DF2 made the structures and vibrations, from starts that learned potentials proposed, and r²SCAN+rVV10, optB88-vdW and RPBE are single points on those structures. optB88-vdW is close kin to rev-vdW-DF2, so their agreement shows little, and RPBE has no dispersion, so it binds large fragments too weakly. A star marks what is adsorbed. Each fragment is alone in its cell on a clean face, where a film that grows is crowded and rough. Energies are electronic, with no zero-point energy unless they say so. The slab is Ni48Si24, with its lowest 32 atoms held, in a cell of 1.05 nm² by 25 Å, with a dipole correction. Its k-mesh is 2×2 shifted for structures and 3×3 for energies, which are extrapolated from a Gaussian smearing of 0.2 eV. Each energy had a search for lower electronic states. rev-vdW-DF2's also tested for a magnet, and the other methods have spin only where it found one. Free molecules and solids were relaxed in rev-vdW-DF2 too, in cells and meshes of their own, and each method has one cutoff for them and the slab. Atoms count as bonded within 1.22 times the sum of their covalent radii plus 0.1 Å, and hollows of different stacking aren't told apart. Wavenumbers are with the slab held still, so by the reduced mass the stretch of a bond to one of its atoms is too low, by up to about half where that atom is much the lighter.", "search": "The learned potential PET-MAD relaxed 112 starts, which were made by docking it at random sites. It then tried 96 changes to the lowest. Another learned potential relaxed 144 more starts. DFT relaxed 5 of the proposed structures.", "known_errors": ["Against 9 binding energies of H, O and small molecules on Ru, Rh and Ir, derived from measurements, the mean absolute error was 0.33 eV (29% of the mean size) in rev-vdW-DF2, 0.49 (43%) in r²SCAN+rVV10, 0.33 (29%) in optB88-vdW and 0.29 (25%) in RPBE. In rev-vdW-DF2, all of them were too strong. RPBE's error is mostly that of NH₃ and two alkanes, which it binds too weakly or not at all. In rev-vdW-DF2, 7 differences between them of over 0.2 eV (0.61 on average) were 25% off, and 100% had the right sign. So rev-vdW-DF2 missed our pass mark (0.2 eV and 25%, with differences under 50% off and 85% right in sign). Trends between faces are barely tested. No measured case had a halogen, a precursor or a large ligand, or was on Mo or a compound.", "A random 75 early fragments were searched again, about three times as hard and from another seed. In rev-vdW-DF2 that found a state over 0.1 eV lower (3% of a mean formation energy) in 6 of them, by at most 0.8 eV. The larger ones among them had had about 50 to 65 starts on PET-MAD, where later ones have 112."], "first_starts_that_became_something_else_on_PET-MAD": {"cyclo[CH(CH3)CH2N(CHCNCCH2)]*": 5, "cyclo[CCHNCH(CH3)CH2N(CCH2)]*": 2, "CH3C(CH2)NCHCNCCH2* + H*": 2, "cyclo[CH(CH3)CH2CH(CNCCH2)N]*": 1, "others": 3}, "formation_energy_eV": {"reaction": "7 CH4(g) + 2 NH3(g) → CH3CH(CH2)NCHCNCCH2* + 12.5 H2(g)", "rev-vdW-DF2": 8.34, "r²SCAN+rVV10": 9.35, "optB88-vdW": 8.28, "RPBE": 11.23, "range": "2.95 eV, 32% of their mean size (1.07 eV without RPBE)", "signs": "agree"}, "in_rev-vdW-DF2": {"bonded": "C to 1 Ni (×3); C to 2 Ni; N to 1 Ni", "bonds_to_the_slab_Å": {"C1–Ni(s)": [2.11], "C4–Ni(s)": [1.98, 2.13], "C6–Ni(s)": [1.93], "N9–Ni(s)": [1.94], "C12–Ni(s)": [1.97]}, "own_bonds_Å": {"C1–C4": 1.41, "C4–N5": 1.36, "N5–C6": 1.3, "C6–C7": 1.48, "C7–N9": 1.29, "N9–C10": 1.47, "C10–C12": 1.53, "C10–C15": 1.52}, "bader_charge_e": -0.81, "bader_charges_e": {"C1": -0.12, "C4": 0.22, "N5": -1.17, "C6": 0.41, "C7": 0.64, "N9": -1.12, "C10": 0.34, "C12": -0.17, "C15": 0.02}, "work_function_eV": {"clean": 4.95, "with_it": 4.38}, "d_band_centre_of_the_bonded_atoms_when_clean_eV": -1.46, "largest_move_of_a_slab_atom_Å": 0.43, "wavenumbers_cm-1": "85 108 133 146 176 184 223 229 292 302 310 350 365 418 439 458 489 517 575 594 620 689 840 844 856 906 932 959 967 1036 1062 1066 1113 1164 1228 1254 1298 1324 1348 1383 1417 1428 1431 1436 1561 2841 2920 2940 2977 2978 3003 3009 3018 3091", "poses_and_their_eV_above_it_on_the_structures_mesh": [["C to 1 Ni (×3); C to 2 Ni; N to 1 Ni", 0.0], ["C to 1 Ni (×3); C to 2 Ni; N to 1 Si", 0.08], ["C to 1 Ni (×3); N to 1 Si; C to 2 Ni", 0.21], ["C to 1 Ni (×3); C to 1 Si; N to 1 Ni", 0.21], ["C to 1 Ni (×3); C to 1 Ni and 1 Si; N to 1 Ni", 0.24]], "structure_Å": "C1 0.00 0.00 1.97; H2 -0.63 0.88 1.86; H3 -0.17 -0.60 2.87; C4 1.25 -0.09 1.34; N5 2.23 -0.84 1.91; C6 3.12 -1.62 1.37; C7 3.47 -2.75 2.27; H8 3.90 -2.59 3.27; N9 3.14 -3.91 1.81; C10 3.46 -5.15 2.54; H11 3.67 -4.84 3.59; C12 4.73 -5.78 1.99; H13 5.60 -5.15 2.26; H14 4.86 -6.78 2.43; C15 2.26 -6.09 2.56; H16 2.03 -6.46 1.55; H17 2.48 -6.95 3.20; H18 1.36 -5.58 2.95; Ni(s) -0.26 -0.95 0.10; Ni(s) 1.44 0.80 -0.42; Ni(s) 4.00 -1.69 -0.35; Ni(s) 2.36 -3.62 0.05; Ni(s) 4.99 -6.06 0.06"}, "run_times": ["a search for a fragment's poses with the learned potential PET-MAD (90 atoms): 877 s on 16 vCPUs (Intel Xeon).", "relaxations with a learned potential, and not DFT (90 atoms): 26 s on one shared H100.", "rev-vdW-DF2 relaxation of a slab, 6 runs (72 to 90 atoms): 23 to 418 s each on 16 vCPUs (AMD EPYC, Intel Xeon).", "rev-vdW-DF2 single point on a slab, with a search for lower electronic states, 4 runs (72 to 90 atoms): 17 to 649 s each on 16 vCPUs (AMD EPYC, Intel Xeon).", "r²SCAN+rVV10 single point on a slab, with a search for lower electronic states, 2 runs (72 to 90 atoms): 100 to 407 s each on 16 vCPUs (AMD EPYC, Intel Xeon).", "optB88-vdW single point on a slab, with a search for lower electronic states, 2 runs (72 to 90 atoms): 37 to 63 s each on 16 vCPUs (AMD EPYC).", "RPBE single point on a slab, with a search for lower electronic states, 2 runs (72 to 90 atoms): 30 to 40 s each on 16 vCPUs (AMD EPYC).", "rev-vdW-DF2 force constants of an adsorbate by finite differences in the DFT code, 3 runs (90 atoms): 522 to 702 s each on 16 vCPUs (AMD EPYC, Intel Xeon)."]}